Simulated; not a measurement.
{"series": "The ions of IrClₙ(OH), in the gas", "what_changes": "the number of Cl ligands, n", "about": "These values are gathered from the members' own records, and the series may have further members that aren't given here. A pair of members is compared in the methods that have both. The methods disagree on it if two put it in opposite orders, each by more than any stated margin, and it's otherwise too close to tell if one is within that margin. Signs are counted likewise. A percentage is null where the mean size is within the margin. Agreement between methods doesn't show that they're right.", "quantities": [{"quantity": "the vertical ionisation energy, in eV", "methods_and_checks": ["Single points in PySCF, in a triple-zeta basis with diffuse functions (quadruple zeta for CCSD(T)), on ωB97X-D3(BJ) structures, with a shared spin–orbit shift and, unless the value is vertical, zero-point energy. A member may never have been made. The check that follows covers only the members that are marked as within it. On 24 measured vertical ionisation energies of transition metals' compounds (d⁰ and d¹⁰ halides and oxides, metallocenes and two carbonyls), ωB97M-V is off by a mean of 0.22 eV (2.3%), which passes the limit of 5% that was set beforehand, as do its trends."], "members": [{"member": "Ir(OH)", "note": "The lowest state of Ir(OH)⁺ at the neutral's structure differs from the neutral's by more than one electron's orbital, so a spectrum's first strong band may be another's.", "ωB97M-V": 8.76, "PBE0-D3(BJ)": 8.69, "r²SCAN-D4": 8.77, "B2GP-PLYP-D3(BJ)": 8.77, "CCSD(T)": 8.78}, {"member": "IrCl(OH)", "note": "The lowest state of IrCl(OH)⁺ at the neutral's structure differs from the neutral's by more than one electron's orbital, so a spectrum's first strong band may be another's.", "ωB97M-V": 9.74, "PBE0-D3(BJ)": 9.48, "r²SCAN-D4": 9.43, "B2GP-PLYP-D3(BJ)": 9.6, "CCSD(T)": 9.68}, {"member": "IrCl2(OH)", "note": "In B2GP-PLYP-D3(BJ), IrCl2(OH)⁺ at the neutral's structure slid away from the electronic state that it started in. The triplet of IrCl2(OH) lies too close to its singlet to be sure of its spin.", "ωB97M-V": 9.33, "PBE0-D3(BJ)": 9.12, "r²SCAN-D4": 8.84, "B2GP-PLYP-D3(BJ)": 9.24, "CCSD(T)": 9.24}, {"member": "IrCl3(OH)", "note": "In ωB97M-V, IrCl3(OH)⁺ at the neutral's structure is a mixture of spins (⟨S²⟩ is 2.31, against 2.00 for a pure triplet), and no energy is corrected for that.", "ωB97M-V": 10.63, "PBE0-D3(BJ)": 10.31, "r²SCAN-D4": 9.99, "B2GP-PLYP-D3(BJ)": 10.75, "CCSD(T)": 10.4}], "agreement": {"margin": 0.05, "all methods": {"on_each_member's_sign": {"agree": 4, "disagree": 0}, "on_each_pair's_order": {"agree": 6, "disagree": 0}}, "PBE0-D3(BJ) against ωB97M-V": {"on_each_member's_sign": {"agree": 4, "disagree": 0}, "on_each_pair's_order": {"agree": 6, "disagree": 0}, "mean_difference": -0.215, "mean_absolute_difference_as_percent_of_the_mean_size": 2.2, "mean_absolute_difference_in_changes_between_members_as_percent_of_their_mean_size": 13.3}, "r²SCAN-D4 against ωB97M-V": {"on_each_member's_sign": {"agree": 4, "disagree": 0}, "on_each_pair's_order": {"agree": 6, "disagree": 0}, "mean_difference": -0.358, "mean_absolute_difference_as_percent_of_the_mean_size": 3.8, "mean_absolute_difference_in_changes_between_members_as_percent_of_their_mean_size": 35.4}, "B2GP-PLYP-D3(BJ) against ωB97M-V": {"on_each_member's_sign": {"agree": 4, "disagree": 0}, "on_each_pair's_order": {"agree": 6, "disagree": 0}, "mean_difference": -0.025, "mean_absolute_difference_as_percent_of_the_mean_size": 0.9, "mean_absolute_difference_in_changes_between_members_as_percent_of_their_mean_size": 14.6}, "CCSD(T) against ωB97M-V": {"on_each_member's_sign": {"agree": 4, "disagree": 0}, "on_each_pair's_order": {"agree": 6, "disagree": 0}, "mean_difference": -0.09, "mean_absolute_difference_as_percent_of_the_mean_size": 1.0, "mean_absolute_difference_in_changes_between_members_as_percent_of_their_mean_size": 13.0}}}, {"quantity": "the adiabatic ionisation energy, in eV", "methods_and_checks": ["Single points in PySCF, in a triple-zeta basis with diffuse functions (quadruple zeta for CCSD(T)), on ωB97X-D3(BJ) structures, with a shared spin–orbit shift and, unless the value is vertical, zero-point energy. A member may never have been made. Each ion has the lowest form that any start reached. Other isomers weren't searched for, and may lie lower. The check that follows covers only the members that are marked as within it. On 23 measured adiabatic ionisation energies of transition metals' compounds (small oxides, carbonyls, Cp compounds and three monofluorides), ωB97M-V is off by a mean of 0.22 eV (2.9%), which passes the limit of 5% that was set beforehand, as do its trends."], "members": [{"member": "Ir(OH)", "ωB97M-V": 8.7, "PBE0-D3(BJ)": 8.64, "r²SCAN-D4": 8.73, "B2GP-PLYP-D3(BJ)": 8.73, "CCSD(T)": 8.76}, {"member": "IrCl(OH)", "note": "The methods disagree on the spin of IrCl(OH)⁺: the quintet is lower in PBE0-D3(BJ), by up to 0.07 eV. The relaxed IrCl(OH)⁺ is taken as the singlet in every method. The triplet of IrCl(OH)⁺ lies too close to its singlet to be sure of its spin. Its own record has more doubts.", "ωB97M-V": 9.5, "PBE0-D3(BJ)": 9.36, "r²SCAN-D4": 9.18, "B2GP-PLYP-D3(BJ)": 9.36, "CCSD(T)": 9.38}, {"member": "IrCl2(OH)", "note": "The triplet of IrCl2(OH) lies too close to its singlet to be sure of its spin.", "ωB97M-V": 9.24, "PBE0-D3(BJ)": 9.01, "r²SCAN-D4": 8.74, "B2GP-PLYP-D3(BJ)": 9.0, "CCSD(T)": 9.14}, {"member": "IrCl3(OH)", "ωB97M-V": 9.41, "PBE0-D3(BJ)": 9.37, "r²SCAN-D4": 9.35, "B2GP-PLYP-D3(BJ)": 9.12, "CCSD(T)": 9.31}], "agreement": {"margin": 0.05, "all methods": {"on_each_member's_sign": {"agree": 4, "disagree": 0}, "on_each_pair's_order": {"agree": 4, "disagree": 1, "too_close_to_tell": 1}}, "PBE0-D3(BJ) against ωB97M-V": {"on_each_member's_sign": {"agree": 4, "disagree": 0}, "on_each_pair's_order": {"agree": 5, "disagree": 0, "too_close_to_tell": 1}, "mean_difference": -0.118, "mean_absolute_difference_as_percent_of_the_mean_size": 1.3, "mean_absolute_difference_in_changes_between_members_as_percent_of_their_mean_size": 25.3}, "r²SCAN-D4 against ωB97M-V": {"on_each_member's_sign": {"agree": 4, "disagree": 0}, "on_each_pair's_order": {"agree": 4, "disagree": 1, "too_close_to_tell": 1}, "mean_difference": -0.212, "mean_absolute_difference_as_percent_of_the_mean_size": 2.5, "mean_absolute_difference_in_changes_between_members_as_percent_of_their_mean_size": 72.0}, "B2GP-PLYP-D3(BJ) against ωB97M-V": {"on_each_member's_sign": {"agree": 4, "disagree": 0}, "on_each_pair's_order": {"agree": 6, "disagree": 0}, "mean_difference": -0.16, "mean_absolute_difference_as_percent_of_the_mean_size": 1.9, "mean_absolute_difference_in_changes_between_members_as_percent_of_their_mean_size": 41.2}, "CCSD(T) against ωB97M-V": {"on_each_member's_sign": {"agree": 4, "disagree": 0}, "on_each_pair's_order": {"agree": 6, "disagree": 0}, "mean_difference": -0.065, "mean_absolute_difference_as_percent_of_the_mean_size": 1.0, "mean_absolute_difference_in_changes_between_members_as_percent_of_their_mean_size": 21.0}}}, {"quantity": "the adiabatic electron affinity, in eV", "methods_and_checks": ["Single points in PySCF, in a triple-zeta basis with diffuse functions (quadruple zeta for CCSD(T)), on ωB97X-D3(BJ) structures, with a shared spin–orbit shift and, unless the value is vertical, zero-point energy. A member may never have been made. Each ion has the lowest form that any start reached. Other isomers weren't searched for, and may lie lower. The check that follows covers only the members that are marked as within it. On 36 measured adiabatic electron affinities of transition metals' compounds (mostly oxides and carbonyls, with only two halides), ωB97M-V is off by a mean of 0.20 eV (9.8%), which passes the limit of 12% that was set beforehand, as do its trends."], "members": [{"member": "Ir(OH)", "note": "The doublet of Ir(OH)⁻ lies too close to its quartet to be sure of its spin.", "ωB97M-V": 1.16, "PBE0-D3(BJ)": 1.23, "r²SCAN-D4": 1.31, "B2GP-PLYP-D3(BJ)": 1.24, "CCSD(T)": 1.38}, {"member": "IrCl(OH)", "ωB97M-V": 2.46, "PBE0-D3(BJ)": 2.4, "r²SCAN-D4": 2.36, "B2GP-PLYP-D3(BJ)": 2.53, "CCSD(T)": 2.58}, {"member": "IrCl2(OH)", "note": "The triplet of IrCl2(OH) lies too close to its singlet to be sure of its spin.", "ωB97M-V": 3.06, "PBE0-D3(BJ)": 2.84, "r²SCAN-D4": 2.74, "B2GP-PLYP-D3(BJ)": 2.84, "CCSD(T)": 2.97}, {"member": "IrCl3(OH)", "ωB97M-V": 4.46, "PBE0-D3(BJ)": 4.08, "r²SCAN-D4": 3.83, "B2GP-PLYP-D3(BJ)": 4.16, "CCSD(T)": 4.33}], "agreement": {"margin": 0.05, "all methods": {"on_each_member's_sign": {"agree": 4, "disagree": 0}, "on_each_pair's_order": {"agree": 6, "disagree": 0}}, "PBE0-D3(BJ) against ωB97M-V": {"on_each_member's_sign": {"agree": 4, "disagree": 0}, "on_each_pair's_order": {"agree": 6, "disagree": 0}, "mean_difference": -0.148, "mean_absolute_difference_as_percent_of_the_mean_size": 6.6, "mean_absolute_difference_in_changes_between_members_as_percent_of_their_mean_size": 14.4}, "r²SCAN-D4 against ωB97M-V": {"on_each_member's_sign": {"agree": 4, "disagree": 0}, "on_each_pair's_order": {"agree": 6, "disagree": 0}, "mean_difference": -0.225, "mean_absolute_difference_as_percent_of_the_mean_size": 10.8, "mean_absolute_difference_in_changes_between_members_as_percent_of_their_mean_size": 24.4}, "B2GP-PLYP-D3(BJ) against ωB97M-V": {"on_each_member's_sign": {"agree": 4, "disagree": 0}, "on_each_pair's_order": {"agree": 6, "disagree": 0}, "mean_difference": -0.0925, "mean_absolute_difference_as_percent_of_the_mean_size": 6.0, "mean_absolute_difference_in_changes_between_members_as_percent_of_their_mean_size": 13.6}, "CCSD(T) against ωB97M-V": {"on_each_member's_sign": {"agree": 4, "disagree": 0}, "on_each_pair's_order": {"agree": 6, "disagree": 0}, "mean_difference": 0.03, "mean_absolute_difference_as_percent_of_the_mean_size": 5.0, "mean_absolute_difference_in_changes_between_members_as_percent_of_their_mean_size": 12.0}}}, {"quantity": "the peak of the total cross section for ionisation by electrons, in Å²", "methods_and_checks": ["The binary-encounter-Bethe (BEB) model, on PySCF's Hartree–Fock orbitals with its threshold moved to DFT's ionisation energy, or on G₀W₀'s levels from ωB97X-D3(BJ). Both have core potentials beyond Ne. On 1 measured peak cross section of a transition metal's compound, BEB on Hartree–Fock's levels is off by 0.30 Å² (2.0%), but that is too few to judge."], "members": [{"member": "Ir(OH)", "BEB on Hartree–Fock's levels": 8.36, "BEB on G₀W₀'s levels": 9.65}, {"member": "IrCl(OH)", "BEB on Hartree–Fock's levels": 9.62, "BEB on G₀W₀'s levels": 11.6}, {"member": "IrCl2(OH)", "note": "The triplet of IrCl2(OH) lies too close to its singlet to be sure of its spin.", "BEB on Hartree–Fock's levels": 12.7, "BEB on G₀W₀'s levels": 15.3}, {"member": "IrCl3(OH)", "BEB on Hartree–Fock's levels": 14.7, "BEB on G₀W₀'s levels": 17.7}], "agreement": {"BEB on G₀W₀'s levels against BEB on Hartree–Fock's levels": {"on_each_member's_sign": {"agree": 4, "disagree": 0}, "on_each_pair's_order": {"agree": 6, "disagree": 0}, "mean_difference": 2.22, "mean_absolute_difference_as_percent_of_the_mean_size": 19.5, "mean_absolute_difference_in_changes_between_members_as_percent_of_their_mean_size": 26.0}}}, {"quantity": "the mean static electronic polarisability, in Å³", "methods_and_checks": ["ωB97M-V without its VV10 term, in PySCF, with all electrons in x2c-TZVPPall and diffuse functions. The polarisability is the electronic part alone, from the dipole in small static fields. The check that follows covers only the members that are marked as within it. On 16 measured polarisabilities (of hydrides, halides, three metallocenes and OsO4), ωB97M-V is off by a mean of 0.31 Å³ (3.6%), which passes the limit of 6% that was set beforehand, as do its trends."], "members": [{"member": "Ir(OH)", "ωB97M-V": 7.3}, {"member": "IrCl(OH)", "ωB97M-V": 8.71}, {"member": "IrCl2(OH)", "note": "The triplet of IrCl2(OH) lies too close to its singlet to be sure of its spin.", "ωB97M-V": 11.0}, {"member": "IrCl3(OH)", "ωB97M-V": 15.0}]}]}